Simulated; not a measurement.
{"formula": "Mg2Mo3O8", "space_group": "P6_3mc", "property": "Seebeck coefficient against doping and temperature", "of": {"carriers": "electrons"}, "method": {"name": "Boltzmann equation at a constant relaxation time, on HSE06's bands with spin–orbit coupling, as our own script fitted them to its levels and r²SCAN's", "program": "The DFT code and BoltzTraP2 26.3.1", "known_error": "In our only tests with gaps over 1 eV in r²SCAN, on three oxides and TiCoSb, whose gaps reach 2.2 eV, it fell short of all 14 measured coefficients, typically by a third. Our checks add no k-points between the lines that a note describes, so a value can occasionally be off by several times what they show, above all where many bands cross near an edge, as in a supercell."}, "notes": ["Each mass is that of one parabolic band with as many electrons and the same conductivity or Seebeck coefficient.", "The values without an axis are for grains of all orientations side by side.", "While one sign of carrier conducts, the coefficient depends on how the relaxation time changes with energy, and not on its length. The second set of values has scattering in proportion to the density of states, which in doped crystals missed measurements by more, nearly always falling short, and sometimes had the wrong sign.", "Doping only moves the Fermi level in the static crystal's bands, which is crude at 10²¹ per cm³. Phonon drag and polarons are left out, and whether the crystal can be so doped or so heated isn't calculated.", "The remaining notes are on the crystal's structure and ground state.", "In our tests on oxides, the gap in r²SCAN with a U missed measured ones by 0.5 eV on average, and was about as often too wide as too narrow.", "A U works against bonds between atoms of Mo or W, and favours moments in their place: in our tests with r²SCAN, it removed the pairs of MoO₂'s measured structure, and took the real La₂Mo₂O₇ from 9 to 67 meV per atom above the hull. This crystal has such bonds, so its energy above the hull is probably too high."], "caution": "Some of these results are doubtful; see the notes after them.", "values": {"net_doping_per_cm3": [1e+18, 1e+19, 1e+20, 1e+21], "seebeck_coefficient_microvolt_per_K": {"300 K": [-793, -595, -396, -196], "600 K": [-826, -628, -429, -228], "900 K": [-848, -650, -451, -251]}, "seebeck_coefficient_with_scattering_by_density_of_states_microvolt_per_K": {"300 K": [-768, -570, -372, -178], "600 K": [-827, -628, -430, -232], "900 K": [-857, -659, -461, -262]}, "seebeck_coefficient_by_axis_microvolt_per_K": {"a": {"300 K": [-792, -594, -395, -195], "600 K": [-826, -627, -428, -227], "900 K": [-848, -650, -452, -251]}, "c": {"300 K": [null, null, null, null], "600 K": [null, null, null, null], "900 K": [null, null, null, null]}}, "conductivity_over_relaxation_time_1e18_per_ohm_m_s": {"300 K": [0.0047, 0.047, 0.47, 4.4], "600 K": [0.003, 0.03, 0.3, 2.8], "900 K": [0.0022, 0.022, 0.22, 2.1]}, "conductivity_over_relaxation_time_by_axis_1e18_per_ohm_m_s": {"a": {"300 K": [0.0067, 0.067, 0.66, 6.2], "600 K": [0.0042, 0.042, 0.42, 3.9], "900 K": [0.0031, 0.031, 0.3, 2.9]}, "c": {"300 K": [null, null, null, null], "600 K": [null, null, null, null], "900 K": [null, null, null, null]}}, "fermi_level_above_the_conduction_band_bottom_eV": {"300 K": [-0.19, -0.13, -0.07, 0.0], "600 K": [-0.42, -0.3, -0.18, -0.06], "900 K": [-0.67, -0.49, -0.31, -0.12]}, "conductivity_mass_in_electron_masses": {"300 K": [6.0, 6.0, 6.0, 6.4], "600 K": [9.4, 9.4, 9.5, 10], "900 K": [13, 13, 13, 14]}, "seebeck_mass_in_electron_masses": {"300 K": [10, 10, 10, 9.3], "600 K": [6.6, 6.6, 6.5, 6.1], "900 K": [5.2, 5.2, 5.2, 4.9]}, "highest_power_factor_over_relaxation_time_1e10_W_per_m_K2_s": {"300 K": 17, "600 K": 15, "900 K": 13}, "doping_at_that_power_factor_per_cm3": {"300 K": 1e+21, "600 K": 1e+21, "900 K": 1e+21}, "seebeck_coefficient_at_that_power_factor_microvolt_per_K": {"300 K": -196, "600 K": -228, "900 K": -251}, "gap_of_these_bands_eV": 2.97}, "structure": {"cell": {"a": 5.764, "c": 9.91}, "sites": [["Mg", "2b", "1/3", "2/3", 0], ["Mg", "2b", "1/3", "2/3", 0.4347], ["Mo", "6c", 0.1456, 0.8544, 0.6964], ["O", "2a", 0, 0, 0.0532], ["O", "2b", "1/3", "2/3", 0.8021], ["O", "6c", 0.1677, 0.8323, 0.3128], ["O", "6c", 0.4873, 0.5127, 0.5801]], "relaxed_in": "r²SCAN+U (U = 2.7 eV on Mo)", "starting_structure": "a measured one from the Crystallography Open Database"}, "ground_state": {"method": "r²SCAN+U", "program": "dft", "energy_above_hull_meV_per_atom": 68, "magnetic_order": "none"}, "notes_on_the_results": {"notes": ["The electrons are so heavy that they may hop rather than move in bands, which the calculation assumes.", "The bands are r²SCAN's, corrected by a fit to HSE06's own levels at 28 k-points. Near the edges the fit misses a point that is left out of it by about 4 meV, on average.", "The bands have a gap of 2.97 eV, against a gap of 1.98 eV in r²SCAN with spin–orbit coupling.", "Within 0.3 eV of their bottom, the conduction bands have minima at M (3 valleys), at L (3 valleys, 0.02 eV higher), at H (2 valleys, with one spin, 0.17 eV higher), at K (2 valleys, with one spin, 0.21 eV higher) and further off at other points. Valleys with a barrier of under 15 meV between them count as one. Where the coupling parts the spins, a valley that is named for a point may lie beside it. Where two bands cross, the interpolation can make the crossing look like a valley.", "The sums count the calculated bands' states within 1.2 eV of the band edges, with BoltzTraP2's limit on the Fermi function's argument (fd._FD_XMAX) set to 60. For the second set, our script finds the mean squared velocity at each energy in bins of 0.005 meV, on up to eight randomly shifted k-meshes.", "BoltzTraP2 interpolated the bands from 72 k-points that symmetry leaves distinct, and misses further points near the edges by about 1 meV. The crystal's lattice planes lie up to 9.9 Å apart, so each k-point near a band edge was put on a line of 16 across the zone, at right angles to those planes. As a check, the sums were repeated with lines of half as many, and with a Fourier series that is smoother from one line to the next, each time with other random shifts. That changes the given tables of Seebeck coefficients and conductivities by 3% or less, with a coefficient's size taken as at least 86 μV/K and at most 500. Any that it changes by over 5%, or doesn't give, is null, as is an axis's coefficient wherever its conductivity is. So is any mass or power factor that rests on one, or itself changes by over 10%, or whose best doping isn't settled.", "The highest power factor is sought among the dopings of 10¹⁷ to 10²¹ per cm³ that give the coefficient the carriers' own sign, and leave the Fermi level within 0.5 eV of the gap. At 300, 600 and 900 K it is still rising at one of those limits."]}, "run_times": {"this_property": ["r²SCAN single point, 2 runs (26 atoms): 14 s (48 k-points) and 32 s (196 k-points) on 4 vCPUs (Intel Xeon).", "r²SCAN single point with band energies (26 atoms, 48 k-points, bands at 49 k-points): 14 s on 16 vCPUs (AMD EPYC).", "r²SCAN single point with band energies (26 atoms, 48 k-points, bands at 18 k-points): 23 s on 4 vCPUs (AMD EPYC).", "r²SCAN+SOC single point with band energies, 5 runs (26 atoms, 48 k-points): from 18 s (bands at 4 k-points) to 95 s (bands at 54 k-points) on 16 vCPUs, summing to 3.8 min.", "Gaussian-process model of a hybrid's correction to the bands, 3 runs: 1 to 2 s each on 4 vCPUs, summing to 5 s.", "HSE06+SOC single point with band energies, 4 runs (26 atoms, 18 k-points, light settings): from 2.0 min (bands at 4 k-points) to 2.6 min (bands at 6 k-points) on 32 vCPUs (AMD EPYC), summing to 9.4 min.", "BoltzTraP2, band interpolation and Boltzmann transport, 3 runs (26 atoms, 24 bands): from 27 s to 31 s (both of those: 72 irreducible k-points) on 4 vCPUs (AMD EPYC), summing to 86 s.", "BoltzTraP2, band interpolation and search for valleys (26 atoms, 24 bands, 24 irreducible k-points): 3 s on 4 vCPUs (AMD EPYC).", "Together these used 6.2 vCPU-hours."]}}